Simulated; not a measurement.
{"formula": "AlTa3(PO4)6", "space_group": "R3", "property": "electric field gradients and quadrupole couplings", "method": {"name": "r²SCAN", "program": "dft", "known_error": "In our tests on 74 crystals, 83 quadrupole couplings of various elements lay typically 10% from the measured ones, and within 25% four times in five, though small ones can be far off."}, "notes": ["The gradients are for atoms at rest. Vzz is the tensor's principal value of largest size. A coupling is the size of eQVzz/h, for the isotope's tabulated quadrupole moment Q (Stone, IAEA, INDC(NDS)-0833, 2021). A site's number counts its element's sites in the structure's order.", "Spin–orbit coupling is left out, which can move the gradients at and beside Ta. In our tests it moved some heavy elements' by next to nothing, and Bi's in Bi₂Se₃ by over half.", "The remaining notes are on the crystal's structure and ground state.", "In a wide-gap oxide of Ti, V, Nb, Ta, Mo or W, the gap in r²SCAN is typically 0 to 15% below the measured edge of absorption, by our tests."], "values": {"sites": {"Al": {"Vzz_1e21_V_per_m2": 0.063, "asymmetry": 0.0, "Vzz_axis": "along c", "isotope": "27Al", "quadrupole_coupling_size_MHz": 0.224, "highest_NQR_line_MHz": 0.067}, "Ta1": {"Vzz_1e21_V_per_m2": 3.86, "asymmetry": 0.0, "isotope": "181Ta", "quadrupole_coupling_size_MHz": 296, "highest_NQR_line_MHz": 63.4}, "Ta2": {"Vzz_1e21_V_per_m2": 1.92, "asymmetry": 0.0, "isotope": "181Ta", "quadrupole_coupling_size_MHz": 147, "highest_NQR_line_MHz": 31.5}, "Ta3": {"Vzz_1e21_V_per_m2": 7.43, "asymmetry": 0.0, "isotope": "181Ta", "quadrupole_coupling_size_MHz": 569, "highest_NQR_line_MHz": 122}, "P1": {"Vzz_1e21_V_per_m2": -3.0, "asymmetry": 0.3}, "P2": {"Vzz_1e21_V_per_m2": -3.6, "asymmetry": 0.26}, "O1": {"Vzz_1e21_V_per_m2": 9.7, "asymmetry": 0.08, "isotope": "17O", "quadrupole_coupling_size_MHz": 6.01, "highest_NQR_line_MHz": 1.8}, "O2": {"Vzz_1e21_V_per_m2": 10.1, "asymmetry": 0.06, "isotope": "17O", "quadrupole_coupling_size_MHz": 6.22, "highest_NQR_line_MHz": 1.87}, "O3": {"Vzz_1e21_V_per_m2": 9.69, "asymmetry": 0.04, "isotope": "17O", "quadrupole_coupling_size_MHz": 6.0, "highest_NQR_line_MHz": 1.8}, "O4": {"Vzz_1e21_V_per_m2": 10.2, "asymmetry": 0.02, "isotope": "17O", "quadrupole_coupling_size_MHz": 6.28, "highest_NQR_line_MHz": 1.88}, "O5": {"Vzz_1e21_V_per_m2": 9.97, "asymmetry": 0.02, "isotope": "17O", "quadrupole_coupling_size_MHz": 6.17, "highest_NQR_line_MHz": 1.85}, "O6": {"Vzz_1e21_V_per_m2": 9.93, "asymmetry": 0.09, "isotope": "17O", "quadrupole_coupling_size_MHz": 6.15, "highest_NQR_line_MHz": 1.84}, "O7": {"Vzz_1e21_V_per_m2": 9.74, "asymmetry": 0.05, "isotope": "17O", "quadrupole_coupling_size_MHz": 6.03, "highest_NQR_line_MHz": 1.81}, "O8": {"Vzz_1e21_V_per_m2": 10.3, "asymmetry": 0.06, "isotope": "17O", "quadrupole_coupling_size_MHz": 6.37, "highest_NQR_line_MHz": 1.91}}}, "structure": {"cell": {"a": 8.584, "c": 22.076}, "sites": [["Al", "3a", 0, 0, 0.0004], ["Ta", "3a", 0, 0, 0.2169], ["Ta", "3a", 0, 0, 0.4994], ["Ta", "3a", 0, 0, 0.7151], ["P", "9b", 0.0045, 0.7272, 0.1042], ["P", "9b", 0.0144, 0.296, 0.6083], ["O", "9b", 0.0183, 0.1975, 0.265], ["O", "9b", 0.0324, 0.2005, 0.5517], ["O", "9b", 0.0357, 0.8303, 0.7633], ["O", "9b", 0.0415, 0.844, 0.0501], ["O", "9b", 0.1641, 0.6927, 0.8294], ["O", "9b", 0.1668, 0.4674, 0.329], ["O", "9b", 0.1645, 0.6966, 0.1156], ["O", "9b", 0.1799, 0.4722, 0.6177]], "relaxed_in": "r²SCAN", "starting_structure": "a guess, made by putting other elements into another crystal's structure, and relaxing or resizing it with learned potentials"}, "ground_state": {"method": "r²SCAN", "program": "dft", "energy_above_hull_meV_per_atom": 0, "magnetic_order": "none"}, "notes_on_the_results": {"notes": ["By Löwdin's projections, Al's p orbital along the axis of Vzz holds 0.40 electrons, and the two across it 0.40 each on average. These counts move charge from anions to cations, so they compare only between sites with like neighbours, and to about 0.03 electron. In our tests an imbalance of under 0.2 electron followed the gradient poorly."]}, "run_times": {"this_property": ["r²SCAN single point with electric field gradients (34 atoms, 98 k-points): 26 s on 16 vCPUs (AMD EPYC).", "r²SCAN single point (34 atoms, 98 k-points): 21 s on 16 vCPUs (AMD EPYC).", "Together these used 13 vCPU-minutes."]}}